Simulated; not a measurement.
{"formula": "K3SbS4", "space_group": "Cmc2_1", "property": "formation and cohesive energy", "units": {"formation energy": "eV per atom", "cohesive energy": "eV per atom"}, "notes": ["The measured volume is a single paper's, mostly at room temperature, and other papers' can differ from it by 1 or 2%.", "These energies are for 0 K, without zero-point motion, and without spin–orbit coupling unless their method names it.", "The starting structure is a measured one from the Crystallography Open Database, with 16 atoms in the primitive cell.", "A method without structure_from relaxed the crystal itself. Its time sums all of its runs on this crystal, with any search of magnetic orders. A method with structure_from starts from that ground state, whose runs its time leaves out, and so does one with relaxed_again_from, which then relaxes the crystal by its own method. Runs on elements and free atoms, which many crystals share, are mostly left out too. Machines differ, so like runs' times can differ severalfold. K-points are counted before symmetry."], "calculated": {"the local density approximation": [{"method": "LDA", "program": "our DFT code", "notes": ["Its PAW files were made for PBE, and in tests two programs' LDA formation energies typically differed by 0.01 eV per atom, and by 0.02 in oxides."], "values": {"formation energy": -0.929}, "volume_above_measured_percent": -9.3, "vCPU_hours": 0.067, "longest_run": "Our DFT code, LDA single point (16 atoms, 3×3×3 k-mesh, spin-polarised): 14 s on 4 vCPUs (AMD EPYC)"}], "GGAs": [{"method": "BLYP", "program": "our DFT code", "values": {"formation energy": -0.957}, "volume_above_measured_percent": 13.1, "vCPU_hours": 0.077, "longest_run": "Our DFT code, BLYP single point with band energies (16 atoms, 3×3×3 k-mesh, bands at 40 k-points): 18 s on 4 vCPUs (AMD EPYC)"}, {"method": "PBE", "program": "our DFT code", "values": {"formation energy": -0.902}, "volume_above_measured_percent": 5.7, "vCPU_hours": 0.07, "longest_run": "Our DFT code, PBE single point with band energies (16 atoms, 3×3×3 k-mesh, bands at 43 k-points): 18 s on 4 vCPUs (AMD EPYC)"}, {"method": "PBEsol", "program": "our DFT code", "values": {"formation energy": -0.896}, "volume_above_measured_percent": -2.1, "vCPU_hours": 0.067, "longest_run": "Our DFT code, PBEsol single point (16 atoms, 3×3×3 k-mesh, spin-polarised): 14 s on 4 vCPUs (AMD EPYC)"}, {"method": "revPBE", "program": "our DFT code", "values": {"formation energy": -0.872}, "volume_above_measured_percent": 14.0, "vCPU_hours": 0.077, "longest_run": "Our DFT code, revPBE single point with band energies (16 atoms, 3×3×3 k-mesh, bands at 40 k-points): 18 s on 4 vCPUs (AMD EPYC)"}, {"method": "RPBE", "program": "our DFT code", "values": {"formation energy": -0.875}, "volume_above_measured_percent": 15.8, "vCPU_hours": 0.096, "longest_run": "Our DFT code, RPBE single point (16 atoms, 96 k-points): 16 s on 4 vCPUs (AMD EPYC)"}], "GGAs with dispersion forces": [{"method": "BEEF-vdW", "program": "VASP 6.6.1", "values": {"formation energy": -0.961}, "volume_above_measured_percent": 7.3}, {"method": "optB86b-vdW", "program": "VASP 6.6.1", "values": {"formation energy": -0.972}, "volume_above_measured_percent": -2.6}, {"method": "optB88-vdW", "program": "VASP 6.6.1", "values": {"formation energy": -1.014}, "volume_above_measured_percent": -1.8}, {"method": "PBE+D3", "program": "our DFT code", "values": {"formation energy": -0.96}, "volume_above_measured_percent": -3.4, "vCPU_hours": 0.068, "longest_run": "Our DFT code, PBE+D3 single point (16 atoms, 96 k-points): 14 s on 4 vCPUs (AMD EPYC)"}, {"method": "rev-vdW-DF2", "program": "VASP 6.6.1", "values": {"formation energy": -0.955}, "volume_above_measured_percent": -1.9}, {"method": "revPBE+D3", "program": "our DFT code", "values": {"formation energy": -0.985}, "volume_above_measured_percent": -4.3, "vCPU_hours": 0.068, "longest_run": "Our DFT code, revPBE+D3 single point (16 atoms, 96 k-points): 14 s on 4 vCPUs (AMD EPYC)"}, {"method": "rVV10", "program": "VASP 6.6.1", "values": {"formation energy": -0.966}, "volume_above_measured_percent": -1.6}, {"method": "vdW-DF-cx", "program": "VASP 6.6.1", "values": {"formation energy": -0.947}, "volume_above_measured_percent": -2.2}, {"method": "vdW-DF2", "program": "VASP 6.6.1", "values": {"formation energy": -1.043}, "volume_above_measured_percent": 5.7}, {"method": "vdW-DF3-opt2", "program": "VASP 6.6.1", "values": {"formation energy": -0.955}, "volume_above_measured_percent": -3.3}], "meta-GGAs": [{"method": "LAK", "program": "VASP 6.6.1", "values": {"formation energy": -1.106}, "volume_above_measured_percent": 0.6}, {"method": "MS2", "program": "VASP 6.6.1", "values": {"formation energy": -1.014}, "volume_above_measured_percent": 1.1}, {"method": "r²SCAN", "program": "our DFT code", "values": {"formation energy": -1.073, "cohesive energy": 3.19}, "volume_above_measured_percent": 1.1, "vCPU_hours": 0.16, "longest_run": "Our DFT code, r²SCAN single point (16 atoms, 96 k-points): 18 s on 4 vCPUs (AMD EPYC)"}, {"method": "r²SCAN+D3", "program": "our DFT code", "values": {"formation energy": -1.097}, "volume_above_measured_percent": -2.7, "vCPU_hours": 0.13, "longest_run": "Our DFT code, r²SCAN+D3 single point (16 atoms, 96 k-points): 17 s on 4 vCPUs (AMD EPYC)"}, {"method": "r²SCAN+D4", "program": "our DFT code", "values": {"formation energy": -1.066}, "volume_above_measured_percent": -1.1, "vCPU_hours": 0.17, "longest_run": "Our DFT code, r²SCAN+D4 single point with band energies (16 atoms, 3×3×3 k-mesh, bands at 49 k-points): 18 s on 16 vCPUs (AMD EPYC)"}, {"method": "r²SCAN+rVV10", "program": "our DFT code", "values": {"formation energy": -1.079, "cohesive energy": 3.31}, "volume_above_measured_percent": -2.5, "vCPU_hours": 0.24, "longest_run": "Our DFT code, r²SCAN+rVV10 single point (16 atoms, 3×3×3 k-mesh, spin-polarised): 79 s on 4 vCPUs (AMD EPYC 7R43)"}, {"method": "r²SCAN-L", "program": "VASP 6.6.1", "notes": ["In our tests this functional took one or more elements, which it isn't run on, to energies that seem too low by over 0.1 eV per atom. A compound could do the same."], "values": {"formation energy": -1.034}, "volume_above_measured_percent": -0.7}, {"method": "SCAN", "program": "VASP 6.6.1", "values": {"formation energy": -1.054}, "volume_above_measured_percent": -0.3}, {"method": "r²SCAN+rVV10, corrected for spin–orbit coupling", "program": "our DFT code", "structure_from": "r²SCAN+rVV10", "spin_orbit_shift_from": {"formation energy": "r²SCAN+rVV10+SOC in our DFT code"}, "values": {"formation energy": -1.076}, "vCPU_hours": 0.18, "longest_run": "Our DFT code, r²SCAN+rVV10+SOC single point with band energies (16 atoms, 3×3×3 k-mesh, bands at 10 k-points): 41 s on 16 vCPUs (Intel Xeon)"}, {"method": "r²SCAN, corrected for spin–orbit coupling", "program": "our DFT code", "structure_from": "r²SCAN", "spin_orbit_shift_from": {"formation energy": "r²SCAN+SOC in our DFT code"}, "values": {"formation energy": -1.07}, "vCPU_hours": 0.098, "longest_run": "Our DFT code, r²SCAN+SOC single point with band energies (16 atoms, 16 k-points, bands at 10 k-points): 22 s on 16 vCPUs (AMD EPYC)"}], "hybrid functionals": [{"method": "HSE06", "program": "our DFT code", "values": {"formation energy": -0.987}, "volume_above_measured_percent": 3.8, "vCPU_hours": 0.98, "longest_run": "Our DFT code, HSE06 relaxation (16 atoms, 3×3×3 k-mesh, 6 steps): 92 s on 16 vCPUs (Intel Xeon)"}, {"method": "HSE06+D3", "program": "our DFT code", "values": {"formation energy": -1.071}, "volume_above_measured_percent": -6.8, "vCPU_hours": 0.89, "longest_run": "Our DFT code, r²SCAN+rVV10 single point (16 atoms, 3×3×3 k-mesh, spin-polarised): 79 s on 4 vCPUs (AMD EPYC 7R43)"}, {"method": "HSEsol", "program": "our DFT code", "values": {"formation energy": -0.99}, "volume_above_measured_percent": -1.6, "vCPU_hours": 2.3, "longest_run": "Our DFT code, HSEsol relaxation (16 atoms, 3×3×3 k-mesh, 4 steps): 5.8 min on 16 vCPUs (AMD EPYC)"}, {"method": "PBE0", "program": "our DFT code", "values": {"formation energy": -1.001}, "volume_above_measured_percent": 3.5, "vCPU_hours": 0.8, "longest_run": "Our DFT code, PBE0 relaxation (16 atoms, 3×3×3 k-mesh, 5 steps): 1.7 min on 16 vCPUs (AMD EPYC)"}, {"method": "r²SCAN0", "program": "our DFT code", "values": {"formation energy": -1.108}, "volume_above_measured_percent": 0.6, "vCPU_hours": 0.78, "longest_run": "Our DFT code, r²SCAN0 relaxation (16 atoms, 3×3×3 k-mesh, 5 steps): 89 s on 16 vCPUs (Intel Xeon)"}, {"method": "r²SCANh", "program": "our DFT code", "values": {"formation energy": -1.088}, "volume_above_measured_percent": 0.9, "vCPU_hours": 0.61, "longest_run": "Our DFT code, r²SCANh relaxation (16 atoms, 3×3×3 k-mesh, 4 steps): 69 s on 16 vCPUs (Intel Xeon)"}, {"method": "HSE06, corrected for spin–orbit coupling", "program": "our DFT code", "structure_from": "HSE06", "spin_orbit_shift_from": {"formation energy": "r²SCAN+SOC in our DFT code"}, "values": {"formation energy": -0.984}, "vCPU_hours": 0.88, "longest_run": "Our DFT code, HSE06+SOC single point (16 atoms, 3×3×3 k-mesh): 2.9 min on 16 vCPUs (Intel Xeon)"}]}, "without_a_value": [{"methods": ["B3LYP in our DFT code"], "why": "It ran, and gave no value of this that we count. Its report says: Elemental Sb couldn't be calculated in B3LYP, so there is no formation energy."}, {"methods": ["AM05 in VASP"], "why": "It ran, and gave no value of this that we count. Its report says: Elemental S couldn't be calculated in AM05, so there is no formation energy."}, {"methods": ["OFR2 in VASP"], "why": "Our set-up doesn't run it."}]}